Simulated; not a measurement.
{"formula": "CuSeO3", "space_group": "C2/m", "property": "magnetic ground state among collinear orders", "method": {"name": "r²SCAN+U+rVV10 (U = 3 eV on Cu)", "program": "dft", "known_error": "It can choose the wrong order, or give one to a crystal that really has none, and on three antiferromagnets of divalent Cu in our tests, r²SCAN with a U made the strongest coupling 1.3 to 1.9 times the measured one. Its competing phases and elements may have used any of our builds. Put on one zero, their energies agreed within 0.13 meV per atom in nine of ten, but about one magnetic run in fifty ended in another state."}, "notes": ["The moments are spins alone, and a site's is that within a sphere whose radius is about 0.4 of its atom's shortest bond.", "A label such as O2 counts that element's sites, in the structure's order.", "In our tests on ten oxides and oxychlorides of divalent Cu, the gap in r²SCAN with a U missed measured ones by 0.4 eV on average, and was from 1.0 too narrow to 0.4 too wide."], "caution": "Some of these results are doubtful; see the notes after them.", "structure": {"cell": {"a": 6.441, "b": 7.086, "c": 6.939, "beta": 119.48}, "sites": [["Cu", "4e", 0.25, 0.25, 0], ["Se", "4i", 0.1565, 0, 0.3455], ["O", "4i", 0.1386, 0, 0.8783], ["O", "8j", 0.259, 0.1925, 0.2748]], "relaxed_in": "r²SCAN+U+rVV10 (U = 3 eV on Cu)", "starting_structure": "a calculated one from the Alexandria database"}, "values": {"magnetic_order": "antiferromagnetic", "kind_of_order_is_decided_in_this_method": true, "net_moment_μB_per_formula_unit": 0.0, "site_moments_μB": {"Cu": [0.68, -0.68], "O2": [0.06, -0.06]}, "list_of_orders": [{"order": "the ground state's order (spins opposed in all of the Cu–Cu pairs at 3.23 Å, all at 3.54 Å and all at 6.04 Å)", "energy_meV_per_magnetic_atom": -10.0}, {"order": "spins opposed in all of the Cu–Cu pairs at 3.23 Å, none at 3.54 Å and all at 6.04 Å", "energy_meV_per_magnetic_atom": -9.5}, {"order": "spins opposed in all of the Cu–Cu pairs at 3.23 Å, none at 3.54 Å and none at 6.04 Å", "energy_meV_per_magnetic_atom": -9.5}, {"order": "spins opposed in all of the Cu–Cu pairs at 3.23 Å, all at 3.54 Å and none at 6.04 Å", "energy_meV_per_magnetic_atom": -9.3}, {"order": "parallel spins", "energy_meV_per_magnetic_atom": 0}]}, "measured": ["Measured on CuSeO3 (Pnma): saturation moment per atom 0.14 μB (powder, magnetometry)."], "ground_state": {"method": "r²SCAN+U+rVV10", "program": "dft", "energy_above_hull_meV_per_atom": 27}, "notes_on_the_results": {"notes": ["By their coarse meshes of k-points, the list's energies can be several meV off.", "The crystal lies 27 meV per atom above another structure of this formula, one from the Materials Project in space group Pbca.", "Spins are opposed in all of the Cu–Cu pairs at 3.22 Å and in all at 3.54 Å. The spins form alternating (1 1 −1) layers, 2.2 Å apart.", "This is the lowest state found from 14 collinear starts. The list's distances and energies, per Cu, are from rougher runs with fewer k-points, on the structure relaxed from parallel spins. With the two compared states relaxed and with the full k-points, this state lies 10.3 meV per Cu below parallel spins. The list leaves out further states, from −0.9 up.", "The electrons with a U may settle in several states, and this is the lowest that a search found in this cell."]}}